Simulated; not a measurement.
{"formula": "NaYMnBr6", "space_group": "P-31c", "property": "refractive index and optical absorption", "method": {"name": "r²SCAN+U+rVV10 by independent particles, moved to HSE06's gap, without excitons, local fields, phonons or spin–orbit coupling", "program": "dft", "known_error": "We have no test on magnets, and in our tests on 54 other crystals with direct gaps over 1.2 eV, it missed the refractive index measured below the gap by 3% on average."}, "notes": ["In a magnet one shift for all transitions is crude, and those within an ion's own shell, which colour many such crystals, are missing.", "The onsets share the error of HSE06's gap. We have no test on such salts of divalent manganese, and in our tests on ten ionic halides without moments, to which it gave 4 to 6 eV, HSE06 was 1.1 to 2.6 eV narrower than the measured band gap.", "Coordinates of k are in the reciprocal axes of the conventional cell.", "The remaining notes are on the crystal's structure and ground state.", "In our tests on five chlorides and bromides, the gap in r²SCAN with a U was up to 1.5 eV too narrow.", "r²SCAN+U+rVV10 can choose the wrong magnetic order, or give one to a crystal that really has none."], "caution": "The crystal's structure or ground state is in some doubt; see the notes after the results.", "values": {"refractive_index_at_long_wavelengths": 1.86, "electronic_permittivity": 3.44, "refractive_index_at_589_nm": 1.9, "refractive_index_at_589_nm_by_polarisation": {"across c": 1.91, "along c": 1.88}, "birefringence_at_long_wavelengths": 0.022, "birefringence_at_589_nm": 0.025, "abbe_number": 29, "onset_of_direct_absorption_at_1_per_μm_eV": 4.87, "onset_above_band_gap_eV": 0.1, "onset_of_direct_absorption_at_10_per_μm_eV": 5.36, "direct_absorption_at_589_nm_per_μm": 0, "efficiency_of_an_ideal_solar_cell_0.5_μm_thick_by_direct_absorption_percent": 0.0}, "structure": {"cell": {"a": 6.947, "c": 12.87}, "sites": [["Na", "2b", 0, 0, 0], ["Y", "2c", "1/3", "2/3", 0.25], ["Mn", "2d", "2/3", "1/3", 0.25], ["Br", "12i", 0.0106, 0.3575, 0.6284]], "relaxed_in": "r²SCAN+U+rVV10 (U = 1.7 eV on Mn)", "starting_structure": "a calculated one from the Alexandria database"}, "ground_state": {"method": "r²SCAN+U+rVV10", "program": "dft", "energy_above_hull_meV_per_atom": 6, "magnetic_order": "antiferromagnetic", "kind_of_order_is_decided_in_this_method": false}, "notes_on_the_results": {"notes": ["Every transition is moved up by 0.72 eV, which makes the least direct gap 4.84 eV, as in HSE06. The band gap in HSE06 is 4.77 eV, and without phonons nothing is absorbed between the two.", "The transition across r²SCAN+U+rVV10's least direct gap, at a point near k = (0.46, 0.08, 0.5), is weak: its Kane energy 2|p|²/m is 0.04 eV, as a mean over polarisations (0.02 across c and 0.08 along c). The first transition at that point whose mean Kane energy is 1 eV or more lies 1.20 eV higher.", "The polarisations' onsets lie close together: their spread, from where one reaches 1 per μm to where all do, is 0.08 eV.", "Up to 12 eV, the mean ε₂, smoothed by 0.1 eV, has peaks of 4.0 at 6.0 eV and 5.9 at 8.3 eV.", "The remaining notes are on the crystal's structure and ground state.", "The magnetic order is undecided, since the lowest states are too close to rank with confidence.", "The gap depends on the order: in r²SCAN+U+rVV10 and on the same k-points, another state, with a net moment of 5.0 μB per formula unit, has a gap that is 0.07 eV narrower."]}, "run_times": {"this_property": ["HSE06 single point with band energies (18 atoms, 12 k-points, bands at 6 k-points, spin-polarised): 1.8 min on 16 vCPUs (Intel Xeon).", "r²SCAN+U+rVV10 single point with independent-particle optics (18 atoms, 75 k-points, 192 bands, k·p interpolation between the k-points, spin-polarised): 70 s on 16 vCPUs (Intel Xeon).", "r²SCAN+U+rVV10 single point with independent-particle optics (18 atoms, 75 k-points, 1 k-point for the optics, 66 empty bands, spin-polarised): 66 s on 16 vCPUs (Intel Xeon).", "Together these used 65 vCPU-minutes."]}}